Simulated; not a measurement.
{"formula": "ZnGeAs2", "space_group": "I-42d", "property": "an insulator's quasiparticle gap, as photoemission measures it", "method": {"name": "G₀W₀, starting from the crystal as relaxed in r²SCAN", "program": "dft", "settings": {"start": "HSE06"}, "as_run": ["G₀W₀ from HSE06, by the DFT code, on the structure that r²SCAN relaxed in the DFT code, with the screening's full dependence on frequency and without spin–orbit coupling or phonons."], "by_quantity": ["band gap, least direct gap: G₀W₀ from HSE06"], "in_general": "One step of many-body perturbation theory corrects a starting functional's band edges for screened exchange and correlation. Excitons, phonons and spin–orbit coupling, which usually lower absorption edges, are left out. Started from r²SCAN it averaged 0.1 eV above 24 simple solids' measured gaps, and started from HSE06 0.3, scattering by 0.2. From r²SCAN, shallow filled d levels left gaps too narrow, by 1.4 eV in CuCl and 0.5 in ZnO, probably partly because our basis is incomplete. The DFT code calculates the quasiparticle levels. Our own scripts extrapolate them in plane waves and k-points, interpolate the corrections onto the crystal's denser bands, and for heavy atoms may estimate spin–orbit coupling from its effect in r²SCAN."}, "notes": ["G₀W₀ from HSE06, by the DFT code, on the structure that r²SCAN relaxed in the DFT code, with the screening's full dependence on frequency and without spin–orbit coupling or phonons."], "values": {"band_gap_by_G₀W₀_from_HSE06_in_eV": 1.23, "least_direct_gap_by_G₀W₀_from_HSE06_in_eV": 1.23, "excess_of_the_least_direct_gap_over_the_band_gap_by_G₀W₀_from_HSE06_in_eV": 0}, "structure": {"cell": {"a": 5.672, "c": 11.203}, "sites": [["Zn", "4a", 0, 0, 0], ["Ge", "4b", 0, 0, 0.5], ["As", "8d", 0.2509, 0.25, 0.125]], "relaxed_in": "r²SCAN", "starting_structure": "a measured one from the Crystallography Open Database"}, "notes_on_the_results": {"notes": ["Band gap by G₀W₀: 1.23 eV, direct, at Γ.", "In HSE06, G₀W₀'s two edge states lie 1.04 eV apart. With bare exact exchange in place of HSE06's exchange and correlation they would lie 5.9 eV apart, so screening takes back 4.6 eV. The quasiparticles' weights Z are 0.78 at the top and 0.79 at the bottom.", "Convergence: 75 k-points, with the screening and the empty bands cut off at 100 eV, give an unconverged 1.36 eV. Extrapolating the mesh, from 32 and 75 points, changes that by +0.04 eV. Extrapolating the basis, by runs with harder PAW files and cutoffs of up to 260 eV on a coarser mesh, from r²SCAN, and by a remainder that is fitted to higher cutoffs in small cells, changes it by −0.17 eV. The numerical error is about ±0.06 eV, mostly from the basis.", "Spin–orbit coupling narrows r²SCAN's gap by 0.07 eV."], "on_the_method": {"caveats": ["The numerical error is about ±0.06 eV, mostly from the basis."], "uncertainty_of_the_calculation": {"band gap": "0.06 eV"}}}, "run_times": {"this_calculation": ["G₀W₀@HSE06 quasiparticle energies with their ground state (8 atoms, 32 k-points, 465 bands, 100 eV screening cutoff): 29 min on 4 vCPUs (Intel Xeon).", "G₀W₀@HSE06 quasiparticle energies with their ground state (8 atoms, 75 k-points, 465 bands, 100 eV screening cutoff): 8.0 min on 16 vCPUs (Intel Xeon).", "G₀W₀@r²SCAN quasiparticle energies with their ground state, 4 runs (8 atoms, 4 k-points): from 27 s (465 bands, 100 eV screening cutoff) to 19 min (1,780 bands, 260 eV screening cutoff) on 4 vCPUs (Intel Xeon), summing to 25 min.", "r²SCAN single point with band energies, 2 runs (8 atoms, 147 k-points): 10 s (bands at 1 k-point) and 25 s (bands at 11 k-points) on 4 vCPUs (Intel Xeon).", "r²SCAN+SOC single point with band energies (8 atoms, 75 k-points, with a search for the band edges over many further k-points): 38 s on 16 vCPUs (Intel Xeon).", "Together these used 5.9 vCPU-hours."]}}